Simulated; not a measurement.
{"series": "The residual resistivity of amorphous Rh–N", "what_changes": "the share of N", "about": "These values are gathered from the members' own records, and the series may have further members that aren't given here. A pair of members is compared in the methods that have both. The methods disagree on it if two put it in opposite orders, each by more than any stated margin, and it's otherwise too close to tell if one is within that margin. Signs are counted likewise. A percentage is null where the mean size is within the margin. Agreement between methods doesn't show that they're right.", "quantities": [{"quantity": "the residual resistivity, in µΩ·cm", "methods_and_checks": ["The Kubo–Greenwood formula on plane-wave DFT in VASP, with our own extrapolation from an added scattering rate η to none, in three glasses of about 140 atoms that a learned potential quenched, with their atoms at rest after relaxations by a learned potential and then PBEsol. The cells' scatter leaves a value unsure by several per cent or more, in all the methods alike, so close members' order is unsure. We haven't tested the size of the glass's cell, or the speed of its quench. This method missed its lab check on glasses. r²SCAN (or PBEsol, for one with moments) was off by a factor of 1.5 on average, where our limit for passing is 1.35, against the measured resistivities of 14 amorphous alloys of transition metals with Si, Al or N. It was too low for 12 of them, and sevenfold too low for the richest in Si. It also put two of Ti with Si in the wrong order, among three pairs that differ only in composition. All were of two elements, only one had N, and none had Cu, Ru, Rh, Ir, B, C, O or two transition metals."], "members": [{"member": "20.0 at.% N", "note": "Up to 2 of a cell's light atoms ended within 1.6 Å of another, and so are bonded to each other.", "r²SCAN": 96.5, "PBEsol": 94.3, "LDA": 94.0}, {"member": "35.0 at.% N", "note": "Up to 16 of a cell's light atoms ended within 1.6 Å of another, and so are bonded to each other. Over a quarter of a cell's N has paired, some as closely as in N₂, so it is partly a metal with trapped molecules. A relaxation stopped early, with forces of up to 0.68 eV/Å and pressures of up to 0.1 GPa.", "r²SCAN": 161.0, "PBEsol": 156.0, "LDA": 155.0}], "agreement": {"margin": 10.0, "all methods": {"on_each_member's_sign": {"agree": 2, "disagree": 0}, "on_each_pair's_order": {"agree": 1, "disagree": 0}}, "PBEsol against r²SCAN": {"on_each_member's_sign": {"agree": 2, "disagree": 0}, "on_each_pair's_order": {"agree": 1, "disagree": 0}, "mean_difference": -3.6, "mean_absolute_difference_as_percent_of_the_mean_size": 2.8, "mean_absolute_difference_in_changes_between_members_as_percent_of_their_mean_size": 4.3}, "LDA against r²SCAN": {"on_each_member's_sign": {"agree": 2, "disagree": 0}, "on_each_pair's_order": {"agree": 1, "disagree": 0}, "mean_difference": -4.25, "mean_absolute_difference_as_percent_of_the_mean_size": 3.3, "mean_absolute_difference_in_changes_between_members_as_percent_of_their_mean_size": 5.4}}}]}